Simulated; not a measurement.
{"formula": "SrFeRuO6", "space_group": "P312", "property": "piezoelectric response", "method": {"name": "r²SCAN+U (U = 2.5 eV on Fe), from the Berry phases and stresses of strained cells, the Born charges and the vibrations at Γ, at 0 K, with those charges from Berry phases, and with the electronic permittivity in HSE06, in its magnetic order", "program": "dft", "known_error": "In our tests of r²SCAN on three crystals like wurtzite, d₃₃ was 2 to 20% from the measured one, and a soft crystal's coefficients, or those whose electrons' and atoms' parts largely cancel, can be much further off; none of those tests was on a magnet."}, "notes": ["Perturbation theory here doesn't take r²SCAN with spin, so the electronic permittivity, on which k² and g rest in part, is HSE06's. In our tests HSE06's electronic permittivity was 5% below the measured one in MnO, and 7 to 25% below PBEsol+U's in four oxides.", "The coefficients are the independent ones of one domain, in Voigt's notation, with x along a and y in the plane of a and b. e is for a held strain, and d for a free crystal. Both change sign in the inverted crystal.", "The remaining notes are on the crystal's structure and ground state.", "r²SCAN+U can choose the wrong magnetic order, or give one to a crystal that really has none."], "caution": "The crystal's structure or ground state is in some doubt; see the notes after the results.", "values": {"largest_longitudinal_e_C_per_m2": 0.1, "largest_longitudinal_d_pC_per_N": 0.5, "largest_shear_d_pC_per_N": 2.7, "size_of_hydrostatic_d_pC_per_N": 0.0, "largest_longitudinal_g_mV_m_per_N": 2.5, "largest_thickness_coupling_k2_percent": 0.0, "largest_shear_thickness_coupling_k2_percent": 0.1, "largest_clamped_film_e31f_C_per_m2": 0.23, "largest_harvesting_figure_GPa": 0.25, "e_C_per_m2": {"e14": -0.13, "e22": 0.1}, "d_pC_per_N": {"d14": -2.6, "d22": 0.5}, "elastic_constants_GPa": {"C11": 220, "C12": 104, "C13": 63.9, "C33": 116, "C44": 41.9, "C15": -17.3}}, "structure": {"cell": {"a": 5.055, "c": 5.324}, "sites": [["Sr", "1a", 0, 0, 0], ["Fe", "1d", "1/3", "2/3", 0.5], ["Ru", "1f", "2/3", "1/3", 0.5], ["O", "6l", 0.3749, -0.0121, 0.6965]], "relaxed_in": "r²SCAN+U (U = 2.5 eV on Fe)", "starting_structure": "a calculated one from the Alexandria database"}, "ground_state": {"method": "r²SCAN+U", "program": "dft", "energy_above_hull_meV_per_atom": 74, "magnetic_order": "antiferromagnetic"}, "notes_on_the_results": {"notes": ["The longitudinal e is largest in size along the lattice's [1 −1 0], at +0.10 C/m². Of that, +0.19 comes from the electrons with the atoms held, and −0.09 from the atoms' shifts, to which the vibration at 313 cm⁻¹ (80% O and 17% Ru, by kinetic energy) gives −0.21.", "A plate's most nearly longitudinal thickness vibration has a coupling k² of under 0.1%, however the plate is cut. A shear thickness vibration's k² is up to 0.1%, with the normal along (x, y, z) = (0.83, 0.00, 0.56). Its motion is along (x, y, z) = (0.00, 1.00, 0.00), with an e of 0.13 C/m² in size and a stiffness at zero field of 69.0 GPa. The static permittivity along that normal is 18.6.", "In a film that its substrate holds in the plane, the transverse coefficient e₃₁,f, which is the charge on its faces for a stretch in the plane, is up to 0.23 C/m² in size, with the film's normal along the lattice's [1 −1 0]. With that normal, e₃₁,f is −0.23 C/m² for a stretch along (x, y, z) = (0.43, 0.74, 0.52), against +0.04 for one across that. Of the −0.23, −0.23 comes from the electrons with the atoms held, and 0.00 from the atoms' shifts. The harvesting figure e₃₁,f²/ε is up to 0.25 GPa, with the normal along the lattice's [1 −1 0], where the film's relative permittivity is 23.0.", "In size, the largest longitudinal d is 0.5 pC/N, along the lattice's [1 −1 0]. The largest voltage coefficient g of a plate with electrodes on its faces, which is d over the free crystal's permittivity, both along its normal, is 2.5 mV m/N, along the lattice's [1 −1 0]. The largest shear coefficient of any cut is 2.7 pC/N in size, with the field along (x, y, z) = (−0.98, 0.00, 0.18), and the shear in the plane normal to the field. The crystal isn't polar, so an equal pressure on all sides gives no polarisation.", "For comparison, the crystal was relaxed again and calculated wholly in PBEsol, with a U of 3.5 eV on Fe and 3.5 eV on Ru. Its volume there is 1.3% smaller. Its gap on the k-mesh is then 0.83 eV. That gives a largest longitudinal e of 0.10 C/m² and d of 0.6 pC/N. That relaxation, and any run in PBEsol with phonons or Berry phases, count in this record's times, but not in its values.", "The remaining notes are on the crystal's structure and ground state.", "The crystal has moments on Ru, which has no U, and in our tests on such compounds the gap in r²SCAN+U was typically a third of HSE06's.", "The ground state leaves out spin–orbit coupling, which is strong on Ru, and can change or remove the moments, and with them the order and any gap."]}, "run_times": {"this_property": ["r²SCAN+U finite-difference Γ-point phonons with their ground state (18 atoms, 256 k-points, spin-polarised): 6.1 min on 16 vCPUs (AMD EPYC).", "r²SCAN+U single point with Berry-phase polarisation, 15 runs (18 atoms, spin-polarised): from 13 s to 64 s (both of those: 256 k-points) on 16 vCPUs, summing to 11 min.", "HSE06 single point (18 atoms, 48 k-points, spin-polarised): 44 s on 16 vCPUs (AMD EPYC).", "HSE06 DFPT permittivity and Born charges with their ground state (18 atoms, 48 k-points, further k-points of its own for the field's response, spin-polarised): 4.6 min on 32 vCPUs (AMD EPYC).", "PBEsol+U single point, 2 runs (18 atoms, spin-polarised): 13 s (48 k-points) and 41 s (256 k-points) on 4 vCPUs (AMD EPYC).", "PBEsol+U relaxation (18 atoms, 108 k-points, spin-polarised, 5 steps): 10 s on 16 vCPUs (AMD EPYC).", "PBEsol+U single point with band energies, 3 runs (18 atoms, 256 k-points, spin-polarised): from 16 s (bands at 14 k-points) to 34 s (bands at 87 k-points) on 16 vCPUs (AMD EPYC), summing to 77 s.", "PBEsol+U DFPT Γ-point phonons, permittivity and Born charges with their ground state (18 atoms, 256 k-points, further k-points of its own for the field's response, spin-polarised): 3.6 min on 16 vCPUs (AMD EPYC).", "PBEsol+U single point with Berry-phase polarisation, 5 runs (18 atoms, 405 k-points, spin-polarised): 18 to 54 s each on 16 vCPUs, summing to 3.1 min.", "Together these used 9.3 vCPU-hours."]}}